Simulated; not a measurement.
{"title": "SiH₂Cl₂(g) → SiHCl₂* + H*, at the two atoms of one dimer (bare Si and bare P) on Si(001)-2×1", "sort": "dissociative adsorption", "process": "epitaxy on Si from the vapour, or its doping, pretreatment or contamination", "equation": "SiH₂Cl₂(g) → SiHCl₂* + H*", "surface": "Si(001)-2×1: rows of dimers, eight to a cell. It is clean. The site is the two atoms of one dimer (Si and P), which are bare. In the equation, * marks a group on the surface.", "molecules": ["dichlorosilane"], "series": [{"series": "dissociative adsorption, as the site's atoms change (reaction: SiH₂Cl₂(g) → SiHCl₂* + H*; crystal: Si; face: (001)-2×1; cover of the other sites: none; site: the two atoms of one dimer)", "what_changes": "the site's atoms", "here": "at the two atoms of one dimer (bare Si and bare P)"}, {"series": "dissociative adsorption, as the reaction changes (crystal: Si; face: (001)-2×1; cover of the other sites: none; at the two atoms of one dimer (bare Si and bare P))", "what_changes": "the reaction", "here": "SiH₂Cl₂(g) → SiHCl₂* + H*"}], "method": {"slab": "The slab has 7 atomic layers, and was built at the bulk's r²SCAN+rVV10 lattice constants. Its lowest two layers are held, as is the underside's ending of H. The top's reconstruction and cover were chosen, and weren't tested against others. For this record DFT relaxed all but the 64 held atoms of the slab's 144 (Si₁₁₁PH₃₂), in a periodic cell of 15.37 by 15.37 Å at 90° (2.36 nm²) that is 25 Å high.", "dft": "Plane-wave PAW DFT in our DFT code, with a cutoff of 510 eV (around which the plane waves fade out), the single k-point (0.25, 0.25), Gaussian smearing of 0.02 eV and a dipole correction. Each gas is one molecule in a box, at the same cutoff. Structures were converged on r²SCAN+rVV10's own forces, to 0.03 eV/Å unless a doubt says otherwise, by our optimiser, in which a learned potential only chooses the next point. Each energy is then a single point with a search for lower electronic states, magnetic ones included. The values in HSE06-D3(BJ), rev-vdW-DF2 and RPBE are such single points on r²SCAN+rVV10's structures, and not those methods' own minima or saddles. RPBE has no dispersion term, so can put a state that dispersion binds, as it does a large adsorbed molecule, far too high.", "search": "Paths were searched with the potential PET-MAD (PET-MAD-S 1.6, learned from r²SCAN without spin), with D3(BJ) added. From 2 choices of reacting atoms it relaxed 320 poses with the bonds half made, tried to climb from 29 of them to saddles, and drove the bonds from 30 other starts, and found 20 paths, repeats included. The choices were of these sorts: SiHCl₂ goes to the Si atom and H to the P atom; SiHCl₂ goes to the P atom and H to the Si atom. Some of those tries were on this slab with its other bare atoms of group IV capped by H, since the potential can let them catch the fragments. A saddle from there was only a first guess on the bare slab. 4 of the lowest paths were then tried in DFT. The record gives one that runs downhill from the gas if there is one, and otherwise the lowest, preferring those without side reactions. Each saddle has a negative curvature in DFT, and was followed down on both sides. A lower path, or another reaction altogether, may exist. Any barrier between the gas and the path's start wasn't searched for in DFT.", "zero_point_terms": "They are harmonic, from the vibrations of 11 atoms at and around the reacting bonds, with all the others held. Each is for r²SCAN+rVV10's own states, and needn't suit a method whose value is between others.", "warnings": "The optimiser's points go through the program's interface for dynamics, which can warn of a trajectory's energy whenever the search jumps to an unrelated structure. A real change of electronic state at a given structure shows against its single point, and is then listed as a doubt."}, "known_errors": ["This sort of step missed our check against measurements. Against 3 measured activation energies of hydrides' and HCl's sticking on Si(001) and Ge(001), with zero-point terms added and the lowest of our mechanisms for each, r²SCAN+rVV10 was off by 0.33 eV on average (98% of their mean size), and too low in each. On the same structures the error was 0.26 eV (77%) in HSE06-D3(BJ), 0.21 eV (62%) in rev-vdW-DF2, 0.19 eV (57%) in RPBE. An apparent activation energy of sticking is only a rough measure of the saddle's energy from the gas.", "In 94 random steps of this kind, a second search with two to four times the tries found a path more than 0.1 eV lower, or one with no barrier, in 6, where barriers averaged 1.0 eV. Six slower ones hadn't ended, and neither search can find a mechanism that wasn't among its routes.", "On our structures, mostly of non-metals, VASP's single points repeated 133 of r²SCAN+rVV10's barriers to 0.008 eV on average (1% of their mean size), and 159 reaction energies to 0.012 eV (1%). A finer k-mesh moved such values by under 0.01 eV on average (under 1%), and by 0.17 eV at most.", "Energies are electronic ones, extrapolated to no smearing, with no zero-point, thermal or entropy terms and no spin–orbit coupling. They hold for this slab and coverage, and the slab's size wasn't varied for this case."], "doubts": ["Some of these results are doubtful; see the notes after them."], "reacting_bonds": {"site_and_mechanism": "SiHCl₂ goes to the P atom and H to the Si atom", "bonds_to_form": ["Si145–P12", "H148–Si11"], "bonds_to_break": ["Si145–H148"]}, "outcome": "One saddle was found on the path.", "values": [{"quantity": "barrier", "definition": "The energy of the saddle less that of the adsorbed complex. The path itself starts 0.34 eV above the latter, and no barrier between those two was calculated.", "eV": {"r²SCAN+rVV10": 0.57, "HSE06-D3(BJ)": 0.63, "rev-vdW-DF2": 0.55, "RPBE": 0.46}, "agreement": "The slab's 3 methods with dispersion span 0.08 eV, or 14% of r²SCAN+rVV10's value.", "zero_point_term_to_add_eV": {"r²SCAN+rVV10": -0.02}}, {"quantity": "saddle's energy from the gas", "definition": "The energy of the saddle less that of the reactants apart. It's negative where the saddle lies below the gas's level.", "eV": {"r²SCAN+rVV10": 0.11, "HSE06-D3(BJ)": 0.0, "rev-vdW-DF2": 0.08, "RPBE": 0.67}, "agreement": "The slab's 3 methods with dispersion span 0.11 eV, or 100% of r²SCAN+rVV10's value. RPBE, without dispersion, has the same sign as r²SCAN+rVV10.", "zero_point_term_to_add_eV": {"r²SCAN+rVV10": -0.01}}, {"quantity": "reverse barrier", "definition": "The energy of the saddle less that of the path's end.", "eV": {"r²SCAN+rVV10": 1.65, "HSE06-D3(BJ)": 1.71, "rev-vdW-DF2": 1.56, "RPBE": 1.4}, "agreement": "The slab's 3 methods with dispersion span 0.15 eV, or 9% of r²SCAN+rVV10's value.", "zero_point_term_to_add_eV": {"r²SCAN+rVV10": -0.04}}, {"quantity": "largest rise", "definition": "Each method's own largest rise from one state to a later one, between the reactants and the products, among the states that it calculated. In r²SCAN+rVV10 it's from the adsorbed complex to the saddle.", "eV": {"r²SCAN+rVV10": 0.57, "HSE06-D3(BJ)": 0.63, "rev-vdW-DF2": 0.55, "RPBE": 0.67}, "agreement": "The slab's 3 methods with dispersion span 0.08 eV, or 14% of r²SCAN+rVV10's value.", "zero_point_term_to_add_eV": {"r²SCAN+rVV10": -0.02}}, {"quantity": "adsorption energy", "definition": "The energy of the adsorbed complex less that of the reactants apart. It's negative where the gas binds, before it reacts. Only places near the reacting sites were searched.", "eV": {"r²SCAN+rVV10": -0.46, "HSE06-D3(BJ)": -0.64, "rev-vdW-DF2": -0.47, "RPBE": 0.21}, "agreement": "The slab's 3 methods with dispersion agree on the sign, and span 0.18 eV, or 39% of r²SCAN+rVV10's value. RPBE, without dispersion, has the opposite sign to r²SCAN+rVV10.", "zero_point_term_to_add_eV": {"r²SCAN+rVV10": 0.01}}, {"quantity": "reaction energy", "definition": "The energy of the path's end less that of the reactants apart. It's negative where the step releases energy. The product is the minimum in which this path ends, and may not be the lowest.", "eV": {"r²SCAN+rVV10": -1.53, "HSE06-D3(BJ)": -1.72, "rev-vdW-DF2": -1.47, "RPBE": -0.72}, "agreement": "The slab's 3 methods with dispersion agree on the sign, and span 0.25 eV, or 16% of r²SCAN+rVV10's value. RPBE, without dispersion, has the same sign as r²SCAN+rVV10.", "zero_point_term_to_add_eV": {"r²SCAN+rVV10": 0.03}}], "rate_constants": {"about": "log₁₀ of rates in s⁻¹ over one saddle at one site, by harmonic transition-state theory. Each takes its method's energies, and r²SCAN+rVV10's quantum vibrations of the atoms that the zero-point terms cover, with those under 50 cm⁻¹ raised to that. The spread is that of the methods with dispersion. It isn't the whole error, since tunnelling, other paths, anharmonic motion and the other atoms' entropy are left out. None is given where a barrier is too low for the theory, or from a molecule that the method binds by under 3kT. They haven't been checked against measurements, and aren't rates of growth or etching.", "tables": [{"of": "From the gas over the saddle. It's for a free site and an ideal gas at 1 Torr, and holds while adsorbed molecules mostly desorb again. None is given where they would mostly fill the site.", "rates": [{"celsius": 400, "log10_per_second": {"r²SCAN+rVV10": -0.1, "HSE06-D3(BJ)": 0.8, "rev-vdW-DF2": 0.1, "RPBE": -4.3}, "spread_in_decades": 0.9}, {"celsius": 600, "log10_per_second": {"r²SCAN+rVV10": 0.3, "HSE06-D3(BJ)": 1.0, "rev-vdW-DF2": 0.4, "RPBE": -2.9}, "spread_in_decades": 0.7}, {"celsius": 800, "log10_per_second": {"r²SCAN+rVV10": 0.5, "HSE06-D3(BJ)": 1.1, "rev-vdW-DF2": 0.7, "RPBE": -2.1}, "spread_in_decades": 0.6}, {"celsius": 1000, "log10_per_second": {"r²SCAN+rVV10": 0.8, "HSE06-D3(BJ)": 1.2, "rev-vdW-DF2": 0.9, "RPBE": -1.4}, "spread_in_decades": 0.4}]}, {"of": "From the adsorbed complex over the saddle. The molecule can desorb instead, so this doesn't rank gases by how readily they react.", "rates": [{"celsius": 400, "log10_per_second": {"r²SCAN+rVV10": 7.4, "HSE06-D3(BJ)": 6.9, "rev-vdW-DF2": 7.5, "RPBE": null}, "spread_in_decades": 0.6}, {"celsius": 600, "log10_per_second": {"r²SCAN+rVV10": 8.3, "HSE06-D3(BJ)": 7.9, "rev-vdW-DF2": 8.4, "RPBE": null}, "spread_in_decades": 0.5}, {"celsius": 800, "log10_per_second": {"r²SCAN+rVV10": 8.9, "HSE06-D3(BJ)": 8.6, "rev-vdW-DF2": 9.0, "RPBE": null}, "spread_in_decades": 0.4}, {"celsius": 1000, "log10_per_second": {"r²SCAN+rVV10": 9.3, "HSE06-D3(BJ)": 9.1, "rev-vdW-DF2": 9.4, "RPBE": null}, "spread_in_decades": 0.3}]}, {"of": "Backwards from the path's end over the saddle.", "rates": [{"celsius": 400, "log10_per_second": {"r²SCAN+rVV10": 0.7, "HSE06-D3(BJ)": 0.2, "rev-vdW-DF2": 1.4, "RPBE": 2.6}, "spread_in_decades": 1.2}, {"celsius": 600, "log10_per_second": {"r²SCAN+rVV10": 3.5, "HSE06-D3(BJ)": 3.1, "rev-vdW-DF2": 4.0, "RPBE": 5.0}, "spread_in_decades": 0.9}, {"celsius": 800, "log10_per_second": {"r²SCAN+rVV10": 5.3, "HSE06-D3(BJ)": 5.0, "rev-vdW-DF2": 5.7, "RPBE": 6.5}, "spread_in_decades": 0.7}, {"celsius": 1000, "log10_per_second": {"r²SCAN+rVV10": 6.5, "HSE06-D3(BJ)": 6.2, "rev-vdW-DF2": 6.8, "RPBE": 7.5}, "spread_in_decades": 0.6}]}]}, "notes": ["HSE06-D3(BJ)'s values are less sure, since the program warned of the surface before the step, the saddle, the path's end and the adsorbed complex (dispersion reference change, gap may close)."], "states": {"about": "All of these are r²SCAN+rVV10's, unless a key names another method. An atom's number is its place in the cell, and a bonded neighbour is any atom within about 1.3 times the sum of the covalent radii, which at a saddle can be a mere contact. Energies count from the surface before the step, with any arriving gas far away. An imaginary wavenumber is from DFT's curvature along a direction that the optimiser's model gave, so its size is a lower limit. Stiff vibrations are the harmonic ones above 1300 cm⁻¹, of the atoms around the reacting bonds alone. Bader's charges are left out where their basins were doubtful, and on a slab with covalent bonds between like atoms, where their signs can mislead. Löwdin's are on another scale, and are too positive by the electrons that their orbitals miss, as their mean shows. Atoms' moments are Hirshfeld's. A slab's gap and edges are those of the whole thin slab at its k-points, surface states and underside included, so they aren't the material's own. Those points omit Γ, so they can overstate even the slab's gap, and serve only to compare states. Where a molecule has no bound empty level, its LUMO is a state of its box. The dipole is the whole cell's, and is positive where its positive end is on top.", "in_order": [{"state": "the surface before the step", "is": "a minimum", "bonded_neighbours_Å": {"Si11": "P12 2.30, Si23 2.36, Si27 2.36", "P12": "Si11 2.30, Si28 2.32, Si24 2.32"}, "loewdin_charges_e": {"Si11": 0.16, "P12": -0.16, "mean of all atoms": 0.04}, "moments_muB": {"cell": 1.0, "Si11": 0.55}, "gap_eV": {"r²SCAN+rVV10": 0.59, "HSE06-D3(BJ)": 0.95}, "band_edges_from_the_vacuum_eV": {"r²SCAN+rVV10": {"highest_filled": -5.33, "lowest_empty": -4.73}, "HSE06-D3(BJ)": {"highest_filled": -5.48, "lowest_empty": -4.53}}, "dipole_e_Å": -0.34}, {"state": "the arriving gas", "is": "a molecule of SiH₂Cl₂", "lengths_Å": {"Si145–H148": 1.47}, "stiff_vibrations_per_cm": [2268, 2280], "bonded_neighbours_Å": {"Si145": "H148 1.47, H149 1.47, Cl146 2.04, Cl147 2.04", "H148": "Si145 1.47"}, "loewdin_charges_e": {"Si145": 0.97, "H148": -0.08, "mean of all atoms": 0.07}, "homo_lumo_gap_eV": {"r²SCAN+rVV10": 7.38, "HSE06-D3(BJ)": 8.03}}, {"state": "the adsorbed complex", "is": "a minimum off the path, the lowest that was found with the gas whole, which may lie at another site", "energy_eV": -0.46, "lengths_Å": {"Si145–H148": 1.47, "Cl147–Si7": 3.09, "Cl146–Si10": 3.72}, "stiff_vibrations_per_cm": [2265, 2289], "bonded_neighbours_Å": {"Si7": "Si23 2.33, Si19 2.33, Si8 2.33", "Si10": "Si22 2.33, Si26 2.33, Si9 2.34", "Si145": "H149 1.47, H148 1.47, Cl146 2.05, Cl147 2.06", "Cl146": "Si145 2.05", "Cl147": "Si145 2.06", "H148": "Si145 1.47"}, "loewdin_charges_e": {"Si7": 0.23, "Si10": 0.23, "Si145": 0.94, "Cl146": -0.22, "Cl147": -0.19, "H148": -0.07, "mean of all atoms": 0.04}, "moments_muB": {"cell": 1.0, "Si11": 0.52}, "gap_eV": {"r²SCAN+rVV10": 0.6, "HSE06-D3(BJ)": 0.96}, "dipole_e_Å": -0.01}, {"state": "the path's start", "is": "a minimum", "energy_eV": -0.12, "lengths_Å": {"Si145–P12": 3.61, "H148–Si11": 1.85, "Si145–H148": 1.54}}, {"state": "the saddle", "is": "a saddle", "energy_eV": 0.11, "lengths_Å": {"Si145–P12": 2.71, "H148–Si11": 1.63, "Si145–H148": 1.67}, "angles_deg": {"H148–Si145–P12": 76, "Si145–H148–Si11": 120}, "imaginary_wavenumber_per_cm": 97, "stiff_vibrations_per_cm": [1638, 2243], "bonded_neighbours_Å": {"Si11": "H148 1.63, P12 2.27, Si23 2.34, Si27 2.35, Si145 2.86", "P12": "Si11 2.27, Si24 2.33, Si28 2.34, Si145 2.71", "Si145": "H149 1.47, H148 1.67, Cl146 2.03, Cl147 2.08, P12 2.71, Si11 2.86", "H148": "Si11 1.63, Si145 1.67"}, "loewdin_charges_e": {"Si11": 0.34, "P12": -0.16, "Si145": 0.96, "H148": -0.07, "mean of all atoms": 0.04}, "moments_muB": {"cell": 1.0, "Si4": 0.16, "Si7": 0.15, "Si15": 0.13}, "gap_eV": {"r²SCAN+rVV10": 0.12, "HSE06-D3(BJ)": 0.21}, "dipole_e_Å": -0.29}, {"state": "the path's end", "is": "a minimum", "energy_eV": -1.53, "lengths_Å": {"Si145–P12": 2.27, "H148–Si11": 1.49, "Si145–H148": 3.73}, "stiff_vibrations_per_cm": [2197, 2253], "bonded_neighbours_Å": {"Si11": "H148 1.49, P12 2.35, Si27 2.36, Si23 2.36", "P12": "Si145 2.27, Si24 2.34, Si28 2.35, Si11 2.35", "Si145": "H149 1.47, Cl147 2.03, Cl146 2.03, P12 2.27", "H148": "Si11 1.49"}, "loewdin_charges_e": {"Si11": 0.28, "P12": -0.04, "Si145": 0.89, "H148": -0.03, "mean of all atoms": 0.04}, "moments_muB": {"cell": 1.0, "Si4": 0.18, "Si7": 0.14, "Si15": 0.11}, "gap_eV": {"r²SCAN+rVV10": 0.12, "HSE06-D3(BJ)": 0.19}, "dipole_e_Å": -0.2}]}, "structures": {"about": "Positions in Å of the reacting groups and the atoms that hold them, with the vacuum along +z. The slab is periodic in its plane, so two bonded atoms may be printed a cell apart. The minima and saddles are r²SCAN+rVV10's.", "the path's start": "Si11 8.70 7.66 14.53; P12 10.91 7.68 14.98; Si23 7.81 5.67 13.71; Si24 11.38 5.73 13.77; Si27 7.79 9.65 13.72; Si28 11.38 9.62 13.77; Si145 8.58 7.38 17.72; Cl146 9.22 9.21 18.29; Cl147 6.93 6.80 18.75; H148 8.07 7.56 16.27; H149 9.63 6.36 17.75", "the saddle": "Si11 8.64 7.69 14.63; P12 10.89 7.68 14.91; Si23 7.79 5.71 13.70; Si24 11.38 5.72 13.75; Si27 7.79 9.67 13.72; Si28 11.38 9.66 13.76; Si145 9.64 7.29 17.28; Cl146 10.32 9.03 18.06; Cl147 8.11 6.67 18.53; H148 8.39 7.65 16.23; H149 10.50 6.09 17.28", "the path's end": "Si11 8.51 7.68 14.92; P12 10.86 7.68 14.78; Si23 7.81 5.77 13.73; Si24 11.38 5.67 13.69; Si27 7.80 9.60 13.73; Si28 11.40 9.71 13.73; Si145 11.90 7.38 16.77; Cl146 12.84 9.08 17.36; Cl147 10.57 6.79 18.19; H148 8.20 7.68 16.38; H149 12.92 6.33 16.57"}, "notes_on_the_results": {"doubts": ["Another proposed path, which might be lower, came to nothing in DFT. It reacted in another way first."]}, "run_times": ["relaxations with the learned potential PET-MAD and D3(BJ) (144 atoms): 82 s on 8 vCPUs (AMD EPYC).", "r²SCAN+rVV10 relaxation in our DFT code, with the learned potential PET-MAD choosing the steps, 6 runs (144 to 149 atoms): 198 to 938 s each on 16 vCPUs (AMD EPYC).", "r²SCAN+rVV10 single point in our DFT code, with a search for lower electronic states, 9 runs (144 to 149 atoms): 94 to 446 s each on 16 vCPUs (AMD EPYC, Intel Xeon).", "search for the step's paths with the learned potential PET-MAD and D3(BJ), 3 runs (149 to 163 atoms): 1,212 to 4,036 s each on 16 vCPUs (AMD EPYC, Intel Xeon).", "r²SCAN+rVV10 relaxation of a molecule in our DFT code, with the learned potential PET-MAD choosing the steps (5 atoms): 17 s on 8 vCPUs (AMD EPYC).", "r²SCAN+rVV10 single point of a molecule in our DFT code, with a search for lower electronic states (5 atoms): 21 s on 8 vCPUs (AMD EPYC).", "r²SCAN+rVV10 search for saddles and their ends in our DFT code, with the learned potential PET-MAD choosing the steps (149 atoms): 9,108 s on 16 vCPUs (AMD EPYC).", "rev-vdW-DF2 single point of a molecule in our DFT code, with a search for lower electronic states (5 atoms): 11 s on 8 vCPUs (AMD EPYC).", "RPBE single point of a molecule in our DFT code, with a search for lower electronic states (5 atoms): 7 s on 8 vCPUs (AMD EPYC).", "HSE06-D3(BJ) single point of a molecule in our DFT code, with a search for lower electronic states (5 atoms): 16 s on 8 vCPUs (AMD EPYC).", "rev-vdW-DF2 single point in our DFT code, with a search for lower electronic states (144 atoms): 79 s on 16 vCPUs (AMD EPYC).", "RPBE single point in our DFT code, with a search for lower electronic states (144 atoms): 67 s on 16 vCPUs (AMD EPYC).", "HSE06-D3(BJ) single point in our DFT code, with a search for lower electronic states (144 atoms): 19 s on one H200.", "rev-vdW-DF2 single points on 3 structures in our DFT code, with a search for lower electronic states (149 atoms): 601 s on 16 vCPUs (AMD EPYC).", "RPBE single points on 3 structures in our DFT code, with a search for lower electronic states (149 atoms): 484 s on 16 vCPUs (AMD EPYC).", "HSE06-D3(BJ) single points on 3 structures in our DFT code, with a search for lower electronic states (149 atoms): 74 s on one H200.", "r²SCAN+rVV10 force constants by finite differences in our DFT code, 4 runs (144 to 149 atoms): 728 to 2,921 s each on 16 vCPUs (AMD EPYC).", "r²SCAN+rVV10 force constants by finite differences in our DFT code (5 atoms): 58 s on 8 vCPUs (AMD EPYC)."]}